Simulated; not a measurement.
{"formula": "KMnP4O12", "space_group": "C2/m", "property": "band gap and magnetic moments under pressure", "method": {"name": "r²SCAN+U (U = 1.7 eV on Mn), from cells of slightly less and more volume with the shape and atoms relaxed, at 0 K", "program": "dft", "known_error": "In our tests of r²SCAN on nine mostly stiff crystals without moments, the gap's dE/d ln V was on average 1.0 eV from the measured one and its dE/dP 7 meV per GPa, though a soft crystal's error per GPa can be many times that, and those tests say nothing of a magnet's slopes."}, "notes": ["The remaining notes are on the crystal's structure and ground state.", "In our tests on oxides, the gap in r²SCAN with a U missed measured ones by 0.5 eV on average, and was about as often too wide as too narrow.", "r²SCAN+U can choose the wrong magnetic order, or give one to a crystal that really has none."], "caution": "Some of these results are doubtful; see the notes after them.", "values": {"gap_slope_with_pressure_meV_per_GPa": 50.4, "gap_slope_with_log_volume_eV": -2.21, "least_direct_gap_slope_with_log_volume_eV": -2.22, "log_moment_slope_with_log_volume": 0.06, "hydrostatic_bulk_modulus_GPa": 43.8}, "structure": {"cell": {"a": 16.598, "b": 12.298, "c": 5.267, "beta": 101.58}, "sites": [["K", "4i", 0.0964, 0, 0.7293], ["Mn", "4e", 0.25, 0.25, 0], ["P", "8j", 0.0763, 0.2211, 0.1735], ["P", "8j", 0.1875, 0.3807, 0.4854], ["O", "4g", 0, 0.2843, 0], ["O", "4i", 0.3481, 0, 0.5778], ["O", "8j", 0.0499, 0.1224, 0.2896], ["O", "8j", 0.106, 0.3132, 0.3858], ["O", "8j", 0.14, 0.2075, 0.0058], ["O", "8j", 0.2093, 0.3714, 0.7757], ["O", "8j", 0.2476, 0.1447, 0.6639]], "relaxed_in": "r²SCAN+U (U = 1.7 eV on Mn)", "starting_structure": "a calculated one from the Materials Cloud three-dimensional crystals database, as copied in the data set Massive Atomic Diversity"}, "ground_state": {"method": "r²SCAN+U", "program": "dft", "energy_above_hull_meV_per_atom": 0, "band_gap_eV": 1.97, "magnetic_order": "antiferromagnetic"}, "notes_on_the_results": {"notes": ["With 2% less and more volume (steps of 0.02 in ln V), and the shape and atoms relaxed, in the same magnetic order, the pressure changes by +0.90 and −0.85 GPa, which is a bulk modulus of 43.8 GPa. Each 1% of volume changes a by 0.34%, b by 0.33% and c by 0.38%, and the angles too.", "The r²SCAN+U gap changes by +43 meV when squeezed and by −45 meV when stretched, so dE/d ln V is −2.21 eV and dE/dP is 50.4 meV per GPa.", "The gap stays direct, so the least direct gap has nearly the same slope.", "The integral of the spin density's size, which is 0.24 μB per atom, changes by −0.12% when squeezed and by +0.14% when stretched, so d ln m/d ln V is 0.06.", "In this method a strain lowers the structure's energy, so it is mechanically unstable, and these results are for it with its symmetry kept."]}, "run_times": {"this_property": ["r²SCAN+U relaxation in a fixed cell, 7 runs (72 atoms, 36 k-points, spin-polarised): from 2.0 min (4 steps) to 5.2 min (8 steps) on 16 vCPUs (AMD EPYC), summing to 27 min.", "r²SCAN+U single point with band energies, 3 runs (72 atoms, 36 k-points, spin-polarised): from 96 s to 2.4 min (both of those: bands at 38 k-points) on 16 vCPUs (AMD EPYC), summing to 5.6 min.", "Together these used 8.8 vCPU-hours."]}}